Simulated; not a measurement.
{"formula": "AuZn", "space_group": "Pm-3m", "property": "phonon-limited electrical resistivity", "method": {"name": "An attempt at harmonic phonons and their coupling to the electrons by linear response in PBEsol, with spin–orbit coupling", "program": "dft", "known_error": "In our tests on 16 heavy metals it gave 0.6 to 1.3 times the measured resistivities, and typically 0.85 times."}, "notes": ["The second relaxation has no spin–orbit coupling.", "It's in PBEsol since we don't run r²SCAN's linear response with spin–orbit coupling.", "The remaining notes are on the crystal's structure and ground state.", "A real form can lie above another if it is made at high pressure or temperature. DFT can also misrank two forms, as r²SCAN puts rutile above anatase, and hcp Co above bcc."], "structure": {"cell": {"a": 3.148}, "sites": [["Au", "1a", 0, 0, 0], ["Zn", "1b", 0.5, 0.5, 0.5]], "relaxed_in": "r²SCAN", "starting_structure": "a measured one from the Crystallography Open Database"}, "values": {"resistivity_300K_microohm_cm": null}, "ground_state": {"method": "r²SCAN", "program": "dft", "energy_above_hull_meV_per_atom": 10, "magnetic_order": "none"}, "notes_on_the_results": {"notes": ["No value is given. In PBEsol it has an imaginary harmonic phonon, of 2.1i meV at q = (0.33, 0.33, 0) in the reciprocal axes of the cell that is given. The crystal may distort, or be held by its atoms' own motion, or the functional may be wrong. A mode this small can also come from too few k-points. In that phonon, Zn has 51% of the atoms' mean square displacement and Au 49%. Of the mean square motion between Zn and its nearest neighbours (Au), nearly all is across the bonds. For the linear response, the crystal was first relaxed again in PBEsol, where its volume is 1.9% smaller.", "The remaining notes are on the crystal's structure and ground state.", "The crystal lies 10 meV per atom above another structure of this formula, one built by analogy with a form of AuBe, in space group P2_13."]}, "run_times": {"this_property": ["PBEsol single point (2 atoms, 7×7×7 k-mesh): 4 s on 4 vCPUs (AMD EPYC).", "PBEsol relaxation, 2 runs (2 atoms): 7 s (2,916 k-points, 4 steps) and 10 s (6,912 k-points, 5 steps) on 4 vCPUs (AMD EPYC).", "PBEsol+SOC DFPT electron–phonon coupling with its ground state, Boltzmann resistivity and Eliashberg equations, completed despite an imaginary phonon (2 atoms, 1,458 k-points, 54-point q-mesh, 21,296-point fine k- and q-mesh): 11 min on 60 vCPUs (Intel Xeon).", "Together these used 11 vCPU-hours."]}}